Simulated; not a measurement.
{"formula": "YP5", "space_group": "P2_1/m", "property": "relaxed structure and formation energy", "method": {"name": "r²SCAN", "program": "dft", "known_error": "On compounds other than oxides and halides in our tests, it missed measured formation enthalpies by 0.06 eV per atom and volumes by 1.6% on average. Its competing phases and elements may have used any of our builds. Put on one zero, their energies agreed within 0.13 meV per atom in nine of ten, but about one magnetic run in fifty ended in another state."}, "notes": ["A learned potential took the relaxation's first steps, and DFT finished it. No distortion of lower symmetry was looked for, except any that an order of spins or orbitals brings, so the crystal may be unstable against one.", "The hull is built from a list of measured and predicted phases of these elements, in the same method. Most of those were relaxed by a learned potential and then loosely by DFT, which in a few left the potential's cell as it was.", "In our tests the cohesive energies of 22 transition metals missed by 0.4 eV per atom on average, and a compound carries its elements' errors in proportion.", "A label such as P1 counts that element's sites, in the structure's order.", "The formation energy is relative to hcp Y (ferromagnetic in r²SCAN, unlike the real metal; the moments lower that metal by about 40 meV per Y atom) and black P (measured enthalpies usually start from red P or else from white P, which lies higher).", "Our list of phases has no other structure of this formula, so none was compared."], "caution": "Some of these results are doubtful; see the notes after them.", "structure": {"cell": {"a": 4.97, "b": 9.419, "c": 5.367, "beta": 102.24}, "sites": [["Y", "2e", 0.003, 0.25, 0.3475], ["P", "2e", 0.2809, 0.25, 0.8936], ["P", "4f", 0.2881, 0.5287, 0.4035], ["P", "4f", 0.3847, 0.5919, 0.0456]], "relaxed_in": "r²SCAN", "before_relaxation": {"source": "a calculated one from the Materials Project", "space_group": "P2_1/m", "cell": {"a": 4.969, "b": 9.405, "c": 5.359, "beta": 102.27}, "sites": [["Y", "2e", 0.0033, 0.25, 0.3474], ["P", "2e", 0.2812, 0.25, 0.8936], ["P", "4f", 0.2889, 0.5289, 0.4028], ["P", "4f", 0.3857, 0.592, 0.0458]]}}, "values": {"formation_energy_eV_per_atom": -0.655, "energy_above_hull_meV_per_atom": 0, "cohesive_energy_eV_per_atom": 4.16, "band_gap_eV": 0.33, "gap_is_direct": false, "least_direct_gap_eV": 0.98, "density_g_per_cm3": 3.3, "volume_Å3_per_atom": 20.46, "magnetic_order": "none", "dimensions_of_bonding": 3, "is_polar": false, "nearest_neighbours_Å": {"P–P": 2.16, "Y–P": 2.94}, "neighbours": {"Y": "8 P at 2.94 to 3.04 Å", "P1": "2 P at 2.20 Å (85° apart) and 2 Y at 2.96 and 3.04 Å", "P2": "2 P at 2.16 and 2.21 Å (97° apart) and 2 Y at 2.97 and 3.01 Å", "P3": "3 P (1 at 2.16, 1 at 2.19 and 1 at 2.20 Å) and 1 Y at 2.94 Å"}, "lowest_mixture_of_other_formulas": [{"formula": "P", "space_group": "P2/c", "share_of_atoms": 0.667, "formation_energy_eV_per_atom": -0.02, "lies_below_the_elements_reference": true}, {"formula": "YP", "space_group": "Fm-3m", "share_of_atoms": 0.333, "formation_energy_eV_per_atom": -1.872, "structure_is_from": "the Materials Project"}], "energy_above_that_mixture_meV_per_atom": -18}, "notes_on_the_results": {"notes": ["With a gap as narrow as this crystal's, r²SCAN can put the wrong valley lowest, as it does in Ge.", "Through its 8 P, Y shares edges with 2 Y, and corners with 2 Y.", "The relaxed crystal is itself among the listed phases, one from the Materials Project, and the Materials Project or the COD lists a sample in its space group.", "No moments survive from a start with parallel spins.", "The band gap is indirect, from the zone-boundary point k = (0.5, 0, 0) to a point near k = (0, 0.08, 0.5). The least direct gap lies at a point near k = (0, 0.08, 0.5). Here k is in the reciprocal axes of the conventional cell.", "In r²SCAN, a gap as narrow as this crystal's is often half the real one, or less."]}, "run_times": {"relaxation_and_ground_state": ["r²SCAN single point, 3 runs (12 atoms): from 13 s (40 k-points, spin-polarised) to 18 s (160 k-points) on 4 vCPUs (AMD EPYC), summing to 47 s.", "r²SCAN relaxation (12 atoms, 90 k-points, 7 steps): 10 s on 16 vCPUs (AMD EPYC).", "r²SCAN single point with band energies (12 atoms, 108 k-points, bands at 178 k-points): 12 s on 16 vCPUs (AMD EPYC).", "r²SCAN single point with band energies, 2 runs (12 atoms, 108 k-points): 10 s (bands at 9 k-points) and 14 s (bands at 29 k-points) on 4 vCPUs (AMD EPYC).", "Together these used 11 vCPU-minutes."]}}